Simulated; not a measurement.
{"what": "The least recoil energy that knocks HfBr off a surface, as in sputtering and in the ion step of plasma atomic layer etching", "surface": "bare monoclinic HfO₂(-111), then modified (added HBr: 1 in the cell, or 0.8 per nm²)", "kick": "It's given to the group HfBr, led by its Hf, with ligands that it shared with its neighbours, along the outward normal. All its atoms get the same velocity, whereas a real collision usually hits one. Of a recoil of the Hf alone, only 69% would be the motion of the group as a whole, so its threshold could be quite different.", "series": "Other records change the material, its ending, the modifier, its coverage, the kicked atoms or the angle.", "method": "Born–Oppenheimer molecular dynamics in plane-wave PAW DFT, with r²SCAN in VASP, a cutoff of 400 eV and no dipole correction. It has Γ alone, Gaussian smearing of 0.08 eV, whose free energy it follows, and the PAW files Br, H, Hf_pv and O.", "search": "The kicked atoms are given one common velocity, and the rest start still, at 0 K. Velocity Verlet moves them on VASP's forces, with no thermostat and a time step that keeps each move under about 0.1 Å. As bonds stretch, the electrons are solved again from spin-polarised starts, and a lower state is taken. A trial near the threshold then goes back to about where that state became the lower. The energy that it still gains is added to the outward motion of the kicked atoms and their ligands. A trial ends once the leading atom has turned back, or has come clear, with whatever it carries, by 2.5 Å more than the covalent radii's sum and at least 4 Å, or by 0.8 Å less once it's over the whole slab and pulled by under 0.2 eV/Å. One that does neither in 1.6 ps or 700 steps, or that nears the slab's next image, counts as not leaving. One that is clear counts as leaving if it has energy to spare. That is its kinetic energy along the normal, less the binding that remains and the numerical drift of the total energy, of which a hot molecule, or one with atoms that weren't kicked, is charged only its rise's share. The binding comes from the slab and the fragment calculated apart, each neutral and as it stands. Kicks are tried until one that takes it off and one that doesn't lie within 6%. That assumes that a stronger kick never does less, which can fail where the atom runs into others or can take them with it. Where that seemed likely, a weaker kick was tried too.", "limits": "This is one site and one direction, and counts only the first flight. What leaves is taken to be neutral, and the electrons stay in their lowest state that was found. Their total spin is free to change, which a real flight may be too quick for, and would then cost more. There are no vibrations, which would spread the threshold, and no spin–orbit coupling, which would lower it for a heavy open-shell atom. It isn't the ion energy at which sputtering begins, since an ion passes on only part of its energy, and that has to be turned outwards.", "check_against_measurements": "Three thresholds in r²SCAN were checked against electron-beam damage. A threshold's largest part is the energy to free an atom, which was checked by 24 elements' cohesive energies, without zero-point or spin–orbit terms. In r²SCAN those are a mean of 0.36 eV (6%) off, and the differences between elements 0.51 eV (25%), of which 94% have the right sign. The three thresholds meet the marks that were set beforehand, and those differences miss theirs, of 20%. Neither check has a surface of this sort, so it's unchecked.", "slab": "Hf₃₆BrHO₇₂, over 131 Å². The slab was cut from the bulk crystal, with 3 trilayers, of which the lowest is held. Its back is bare and relaxed. The modified layer is the lowest, in r²SCAN+rVV10 in our DFT code, of those that learned potentials proposed after 4,821 trial structures. A plasma leaves a layer that is less ordered, and often thicker. Its lattice is r²SCAN+rVV10's, from our DFT code. Its free atoms were relaxed in r²SCAN in VASP, to a largest force of 0.02 eV/Å.", "threshold_in_r²SCAN": {"eV": 22.3, "between_eV": [21.7, 22.89], "found": "where the spare energy vanishes, by interpolation", "the_Hf_leaves_just_above_it_as": "HfBrO₂"}, "doubts": ["Some of these results are doubtful; see the notes after them."], "the_kicked_atoms": {"about": "In r²SCAN, before the kick. Bonds are judged by distance, up to 1.25 times the covalent radii's sum, but none is counted between a compound's cations, and only one for an H on a non-metal. Bader's charges scatter by about 0.1 e between like atoms.", "kicked_mass_Da": 258.4, "depth_of_the_Hf_under_the_highest_atom_Å": 2.03, "bonds_to_the_rest_Å": {"Hf–O": [1.96, 2.0, 2.15, 2.2, 2.26, 2.28], "Br–Hf": [2.72, 3.57]}, "bonds_within_the_group_Å": {"Hf–Br": [3.46]}, "in_the_way": "Going straight, a kicked Hf would pass 1.76 Å from O 107. They're 1.96 Å apart at rest, and their covalent radii sum to 2.41. That atom is carried off too.", "Bader_charges_e": {"the_kicked_Hf": 2.61, "the_whole_group": 1.91, "mean_of_the_atoms_that_hold_it": {"Hf": 2.61, "O": -1.29}}, "the_slab's_gap_on_these_k_points_eV": 4.41}, "frozen_removal_energy": {"about": "The energy to take the kicked atoms far away with every atom frozen, theirs and the slab's, as single points on the r²SCAN structure. The slab and the free atoms are each neutral, and each the lowest that a few starting spins led to. The other methods start from r²SCAN's electronic states, and only rVV10 has long-range dispersion. Nothing relaxes, so it's more than a desorption energy.", "eV": {"r²SCAN": 23.8, "r²SCAN+rVV10": 24.28, "PBEsol": 23.64, "RPBE": 20.99, "HSE06": 23.85}, "the_methods": "agree that it costs energy", "spread_eV": 3.29, "spread_%_of_r²SCAN's": 13.8, "moments_in_r²SCAN_μB": {"free HfBr": 1, "the slab that is left": 3.0}}, "trials_in_r²SCAN": [{"kick_eV": 21.7, "outcome": "HfBrO₂ comes clear, but would fall back", "after_fs": 307, "steps_calculated": 205, "highest_rise_of_the_group's_centre_Å": 5.79, "kinetic_energy_along_the_normal_eV": 1.1, "binding_that_remains_eV": 1.97, "spare_eV": -1.02, "drift_of_the_total_energy_%_of_the_kick": 2.2}, {"kick_eV": 22.89, "outcome": "HfBrO₂ leaves", "after_fs": 271, "steps_calculated": 181, "highest_rise_of_the_group's_centre_Å": 6.03, "kinetic_energy_along_the_normal_eV": 2.76, "binding_that_remains_eV": 1.7, "spare_eV": 0.89, "drift_of_the_total_energy_%_of_the_kick": 2.0}, {"kick_eV": 33.62, "outcome": "HfBrO₂ leaves", "after_fs": 180, "steps_calculated": 120, "highest_rise_of_the_group's_centre_Å": 6.34, "kinetic_energy_along_the_normal_eV": 13.15, "binding_that_remains_eV": 1.55, "spare_eV": 11.42, "gained_by_changes_of_spin_state_eV": 0.01, "drift_of_the_total_energy_%_of_the_kick": 0.9}], "the_slowest_flight_that_left": {"about": "In r²SCAN, after the kick of 22.89 eV. The rise, the kinetic energy and the pull are along the normal, for the centre of mass of the kicked atoms with any ligands that hung on them, less any that have broken away. Their moment is that within the PAW spheres, which hold only part of it.", "columns": ["fs", "rise_Å", "kinetic_energy_eV", "the_cell's_potential_energy_eV", "pull_back_eV_per_Å", "moment_μB"], "rows": [[13.3, 0.54, 20.66, 1.98, 6.27, 0.0], [26.8, 1.05, 17.4, 4.46, 6.3, 0.0], [40.3, 1.51, 14.62, 6.34, 5.61, 0.0], [56.8, 2.03, 11.95, 8.68, 4.9, 0.0], [74.8, 2.54, 9.04, 10.22, 6.22, 0.0], [94.3, 3.01, 7.26, 11.61, 0.64, 0.0], [116.8, 3.51, 5.77, 12.53, 4.57, 0.0], [142.3, 4.02, 5.21, 12.62, 0.75, 0.0], [169.3, 4.51, 3.7, 13.29, 1.24, 0.0], [200.8, 5.01, 3.16, 14.73, 0.25, 0.0], [233.8, 5.5, 2.67, 16.02, 0.31, 0.0], [269.8, 6.02, 2.12, 16.36, 2.73, 0.0]], "hardest_pull_eV_per_Å": 6.47, "at_a_rise_of_Å": 0.71, "as_HfBrO₂_comes_clear": {"angle_from_the_normal_deg": 21, "kinetic_energy_of_its_sideways_motion_eV": 0.39, "kinetic_energy_of_its_rotation_and_vibration_eV": 1.93, "kinetic_energy_of_the_slab_eV": 1.96, "largest_move_of_an_atom_of_the_slab_Å": 0.71}}, "tests_of_the_method": {"The frozen removal energy in r²SCAN on a shifted 2×2 mesh": {"eV": 23.83, "difference_eV": 0.03, "difference_%": 0.1}}, "structure": {"about": "In Å, with atoms counted from 0.", "cell": [[11.87, 0.0, 0.0], [-4.945, 11.033, 0.0], [0.0, 0.0, 23.9]], "symbols": ["O", "O", "O", "O", "O", "O", "O", "O", "O", "Hf", "Hf", "Hf", "O", "O", "O", "Hf", "Hf", "Hf", "Hf", "Hf", "Hf", "O", "O", "O", "Hf", "Hf", "Hf", "O", "O", "O", "O", "O", "O", "O", "O", "O", "O", "O", "O", "O", "O", "O", "O", "O", "O", "Hf", "Hf", "Hf", "O", "O", "O", "Hf", "Hf", "Hf", "Hf", "Hf", "Hf", "O", "O", "O", "Hf", "Hf", "Hf", "O", "O", "O", "O", "O", "O", "O", "O", "O", "O", "O", "O", "O", "O", "O", "O", "O", "O", "Hf", "Hf", "Hf", "O", "O", "O", "Hf", "Hf", "Hf", "Hf", "Hf", "Hf", "O", "O", "O", "Hf", "Hf", "Hf", "O", "O", "O", "O", "O", "O", "O", "O", "O", "H", "Br"], "positions": [[-3.286, 10.529, 2.0], [2.319, 6.852, 2.0], [7.924, 3.174, 2.0], [4.985, 4.093, 2.448], [10.59, 0.416, 2.448], [-0.62, 7.771, 2.448], [4.385, 0.5, 2.553], [5.045, 7.855, 2.553], [-1.22, 4.177, 2.553], [-1.768, 9.662, 2.904], [3.837, 5.984, 2.904], [9.442, 2.306, 2.904], [2.559, 4.306, 2.949], [8.164, 0.628, 2.949], [-3.046, 7.983, 2.949], [3.79, 2.556, 3.16], [4.451, 9.911, 3.16], [-1.815, 6.234, 3.16], [0.645, 3.773, 3.445], [6.25, 0.095, 3.445], [6.91, 7.45, 3.445], [1.771, 1.988, 3.136], [2.431, 9.343, 3.136], [8.036, 5.665, 3.136], [0.579, 0.316, 3.425], [1.239, 7.671, 3.425], [6.844, 3.994, 3.425], [5.826, 2.098, 3.943], [6.486, 9.454, 3.943], [0.221, 5.776, 3.943], [0.09, 9.564, 4.154], [5.695, 5.886, 4.154], [-0.571, 2.208, 4.154], [-2.697, 10.416, 4.492], [2.908, 6.738, 4.492], [8.513, 3.06, 4.492], [3.734, 2.9, 5.128], [4.399, 10.244, 5.123], [-1.863, 6.582, 5.115], [1.035, 3.854, 5.491], [6.638, 0.172, 5.492], [7.293, 7.54, 5.489], [0.229, 0.268, 5.722], [0.888, 7.625, 5.729], [6.491, 3.948, 5.73], [5.479, 2.035, 6.018], [6.143, 9.376, 6.023], [-0.103, 5.698, 6.03], [4.218, 0.429, 6.183], [4.873, 7.784, 6.2], [-1.385, 4.106, 6.172], [0.366, 9.598, 6.27], [5.978, 5.928, 6.279], [-0.285, 2.245, 6.261], [-2.671, 10.905, 6.479], [2.931, 7.176, 6.487], [8.546, 3.55, 6.488], [-1.558, 9.031, 6.584], [4.046, 5.348, 6.563], [9.644, 1.675, 6.558], [2.755, 3.774, 6.761], [8.383, 0.098, 6.715], [-2.837, 7.432, 6.716], [1.765, 1.845, 7.036], [2.437, 9.176, 7.041], [8.027, 5.525, 7.026], [1.628, 5.601, 7.266], [7.224, 1.925, 7.254], [-3.984, 9.288, 7.261], [4.508, 2.88, 7.627], [5.186, 10.256, 7.616], [-1.14, 6.523, 7.592], [0.452, 10.139, 8.28], [6.031, 6.436, 8.282], [-0.262, 2.731, 8.259], [-2.346, 10.924, 8.584], [3.231, 7.256, 8.627], [8.839, 3.564, 8.587], [2.408, 3.707, 8.848], [8.033, 0.0, 8.791], [-3.152, 7.383, 8.817], [1.4, 1.831, 9.333], [2.172, 9.07, 9.194], [7.681, 5.466, 9.327], [0.249, 0.134, 9.575], [0.81, 7.549, 9.318], [6.519, 3.768, 9.598], [2.034, 5.718, 9.447], [7.621, 1.995, 9.299], [-3.6, 9.366, 9.306], [4.501, 3.219, 9.582], [5.156, 10.604, 9.575], [-1.129, 6.904, 9.54], [5.73, 1.423, 9.857], [6.388, 8.852, 9.856], [0.081, 5.188, 9.759], [-0.6, 10.863, 9.777], [5.092, 7.136, 9.902], [-1.192, 3.51, 9.831], [-1.709, 9.019, 10.207], [4.057, 5.195, 10.016], [9.486, 1.602, 10.176], [3.278, 1.665, 10.272], [3.965, 9.086, 10.231], [-2.333, 5.362, 10.279], [0.32, 2.639, 10.742], [1.004, 9.9, 10.818], [6.633, 6.285, 10.762], [0.942, 9.258, 11.541], [2.318, 6.788, 11.932]], "held_atoms": [0, 1, 2, 3, 4, 5, 6, 7, 8, 9, 10, 11, 12, 13, 14, 15, 16, 17, 18, 19, 20, 21, 22, 23, 24, 25, 26, 27, 28, 29, 30, 31, 32, 33, 34, 35], "kicked_atoms": [97, 109], "direction_of_the_kick": [0, 0, 1], "moves_of_over_0.2_Å_by_the_end_of_the_trial_at_22.89_eV": {"Hf 55": [-0.01, 0.06, 0.22], "O 63": [0.07, 0.08, 0.19], "O 65": [0.27, -0.09, -0.12], "O 66": [-0.13, -0.09, 0.27], "O 72": [-0.06, -0.17, 0.09], "O 73": [0.08, -0.47, 0.01], "O 76": [-0.25, 0.06, 0.22], "O 78": [0.36, 0.23, 0.38], "Hf 82": [0.04, 0.08, 0.28], "Hf 83": [0.15, -0.23, -0.38], "O 84": [0.06, 0.05, 0.27], "O 85": [-0.09, -0.04, 0.71], "O 86": [0.06, 0.03, 0.25], "Hf 87": [-0.26, 0.1, 0.13], "Hf 89": [-0.2, -0.05, 0.02], "Hf 90": [0.2, -0.19, -0.02], "Hf 92": [-0.14, 0.01, 0.2], "Hf 97": [-2.01, -0.97, 5.94], "Hf 98": [0.12, -0.02, 0.17], "O 100": [-2.22, 1.09, 4.47], "O 103": [-0.2, 0.44, 0.33], "O 105": [0.23, 0.22, 0.12], "O 106": [-0.1, 0.1, 0.17], "O 107": [-2.18, -0.93, 4.27], "H 108": [-0.22, 0.12, 0.17], "Br 109": [3.34, 0.38, 6.24]}}, "notes_on_the_results": {"doubts": ["At 22.89 eV, HfBrO₂ came clear with no moment, though it has an odd number of electrons when neutral. So it's probably an ion there, and the binding that remains, 1.70 eV (7% of the kick), includes the cost of making it neutral. As an ion, it may leave after a weaker kick."]}, "run_times": ["r²SCAN relaxation in VASP (110 atoms): 963 s on 32 vCPUs (AMD EPYC).", "single point in VASP (r²SCAN), 7 runs (106 to 110 atoms): 134 to 1,589 s each on 32 vCPUs (AMD EPYC, Intel Xeon).", "single points of a free atom or molecule in VASP, in several spin states (r²SCAN), 4 runs (2 to 4 atoms): 217 to 684 s each on 16 vCPUs (AMD EPYC, Intel Xeon).", "a leg of a r²SCAN trajectory in VASP, 8 runs (110 atoms): 1,204 to 4,856 s each on 32 vCPUs (AMD EPYC).", "single points in VASP (r²SCAN, r²SCAN+rVV10, PBEsol, RPBE), 2 runs (108 to 110 atoms): 614 to 1,149 s each on 32 vCPUs (AMD EPYC).", "single points of a free atom or molecule in VASP, in several spin states (r²SCAN, r²SCAN+rVV10, PBEsol, RPBE) (2 atoms): 313 s on 16 vCPUs (AMD EPYC).", "r²SCAN single point in VASP, with Bader's charges by critic2 (110 atoms): 178 s on 32 vCPUs (Intel Xeon).", "single points in VASP (r²SCAN, HSE06), 2 runs (108 to 110 atoms): 777 to 3,587 s each on 32 vCPUs (AMD EPYC, Intel Xeon).", "single points of a free atom or molecule in VASP, in several spin states (r²SCAN, HSE06) (2 atoms): 323 s on 16 vCPUs (AMD EPYC)."]}